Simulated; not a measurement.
{"formula": "FrNa2PS4", "space_group": "I-42m", "property": "spin–orbit splittings at the band edges", "method": {"name": "r²SCAN with spin–orbit coupling", "program": "dft", "known_error": "In our tests on 11 semiconductors with no atom heavier than tellurium, r²SCAN's split-off energies were typically 5% under the measured ones (in Carrier and Wei, arXiv:cond-mat/0403409), while its gaps are usually too narrow, and its spin splittings have had only one test against measurement (Sakano et al., arXiv:1205.3005)."}, "notes": ["The bands, and so the gap, were made self-consistent with spin–orbit coupling, with no atom moved.", "Coordinates of k are in the reciprocal axes of the conventional cell.", "The remaining notes are on the crystal's structure and ground state.", "Nearly all the compounds of Fr from which the hull is built are copies of like elements' compounds, so a missing competing phase is likelier than usual.", "The gap in r²SCAN+rVV10 is typically 20 to 30% too narrow, by our tests."], "values": {"r²SCAN_gap_without_the_coupling_eV": 2.98, "r²SCAN_gap_with_the_coupling_eV": 2.95, "valence_top_at": "near k = (0.48, 0.48, 0)", "conduction_bottom_at": "zone-boundary point k = (0, 0, 1)", "valence_spin_splitting_meV": 3, "valence_spin_splitting_coefficient_α_eV_Å": 0.07, "conduction_spin_splitting_meV": 0, "conduction_spin_splitting_coefficient_α_eV_Å": "under 0.05"}, "structure": {"cell": {"a": 7.092, "c": 8.705}, "sites": [["Fr", "2a", 0, 0, 0], ["Na", "4d", 0, 0.5, 0.25], ["P", "2b", 0, 0, 0.5], ["S", "8i", 0.1691, 0.1691, 0.3673]], "relaxed_in": "r²SCAN+rVV10", "starting_structure": "a guess, made by putting other elements into another crystal's structure, with its cell estimated from like compounds, by learned potentials and a fit to DFT's volumes"}, "ground_state": {"method": "r²SCAN+rVV10", "program": "dft", "energy_above_hull_meV_per_atom": 35, "magnetic_order": "none"}, "notes_on_the_results": {"notes": ["Without the coupling, neither edge is a threefold level that lies clear of the other bands, so no split-off energy is given.", "Spins at the valence edge: the band's two branches lie 3.1 meV apart. The edge lies 0.026 Å⁻¹ from the zone-boundary point k = (0.5, 0.5, 0), where time reversal makes them meet, and under 1 meV higher than the band there. Near that point they part by 2αk, with a linear coefficient α of 0.07 eV Å across [0 0 1] and next to nothing along it. The spins turn the opposite way to k as k goes round the point, in Dresselhaus's pattern. Their component along any one axis makes up at most 55% of their squared length, with each direction of k weighted by its splitting squared. The points that are equivalent to it, or nearly, have other axes, and over them all the share is 50%. Rashba's pattern makes up 0% of the spins' squared length, with the same weights.", "Spins at the conduction edge: the band's two branches lie within 1 meV of each other. Near the zone-boundary point k = (0, 0, 1) they have no splitting that is linear in k, or one with a coefficient under 0.05 eV Å. The fit gives about 0.020, which is too small to be resolved here."]}, "run_times": {"this_property": ["r²SCAN single point, 2 runs (8 atoms): 8 s (75 k-points) and 17 s (192 k-points) on 4 vCPUs.", "r²SCAN single point with band energies, 2 runs (8 atoms, 75 k-points): 9 s (bands at 36 k-points) and 9 s (bands at 7 k-points) on 4 vCPUs (AMD EPYC).", "r²SCAN+SOC single point with band energies (8 atoms, 75 k-points, with a search for the band edges over many further k-points): 67 s on 16 vCPUs (Intel Xeon).", "Together these used 21 vCPU-minutes."]}}